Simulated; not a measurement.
{"formula": "Rb2PaUO6", "space_group": "P4/mmm", "property": "orbital make-up of the electronic states", "method": {"name": "r²SCAN, with Löwdin's projections of the states", "program": "our DFT code", "known_error": "In our tests on 61 crystals, our DFT code and VASP agreed within 0.05 eV on a centre and 1 point on a share nine times in ten, but another choice of orbitals often changes a share by 10 to 60% of itself, and typically moves a centre by 0.1 eV, or by 0.3 for an early metal's d and 0.7 for a metal's p."}, "notes": ["Our DFT code projects the states on free atoms' orbitals, made orthogonal by Löwdin's method, and our own script averages over energy, so counts and shares are approximate.", "A shell's centre is the mean energy of the middle 80% of its filled states, over all its element's atoms, and its marks are the means around their 10% and 90% points. Its count includes its share of the bonds, so a formally empty shell has one too.", "What a shell has below the lowest energy that is counted, as in the 2s bands of N, O and F, is left out, so its count can be short.", "Energies are from the valence-band top, and states are counted down to −12 eV, or −17 for Rb 4p. A shell may have gaps between its marks, so its centre is a mean and needn't be a level. Weight in a distant band can pull a mark far out, and the centre too.", "In reality the 5f states of Pa and U are much changed by spin–orbit coupling and by correlation, which are left out, so their figures are only a rough guide.", "The shares of the highest filled and the lowest empty state are means over any states that are degenerate with them. Those within 0.3 eV can differ, since a flatter band nearby can outweigh that state.", "The rest of the states lies in shells that aren't named, such as most elements' outer s, or in no orbital, as between the atoms. Most metals' empty p shells aren't projected on, so their neighbours' counts and shares take in part of that weight.", "The d shells of Pa and U are wide enough to take in part of the neighbours' states, so their weight in the filled states can be too high.", "These states are calculated without spin–orbit coupling, which would split Rb 4p.", "The remaining notes are on the crystal's structure and ground state.", "Few compounds of Pa have been made, so a missing competing phase is likelier than usual.", "A partly filled 5f shell has several states in r²SCAN, and a calculation can end in one that is up to 0.1 eV per atom above the lowest, with another gap and another ranking of the magnetic orders.", "The ground state's moments on uranium are the spins alone, without the orbital moments that spin–orbit coupling brings. The real moments on uranium, and their order, may be quite different, or they may vanish.", "r²SCAN puts the filled 5f levels of uranium too high and the empty ones too low, so the real gap may be much wider than r²SCAN's, as it was by 1.5 to 2 eV in our tests of three dioxides.", "With spin–orbit coupling a gap in r²SCAN is usually too narrow, so it needn't be nearer the real one than the gap without.", "r²SCAN can choose the wrong magnetic order, or give one to a crystal that really has none."], "values": {"filled_shells": {"Rb 4p": {"electrons_per_atom": 5.9, "centre_eV": -10.55, "lower_mark_eV": -10.7, "upper_mark_eV": -10.2}, "Pa 6d": {"electrons_per_atom": 1.6, "centre_eV": -4.4, "lower_mark_eV": -6.8, "upper_mark_eV": -3.4}, "Pa 5f": {"electrons_per_atom": 1.5, "centre_eV": -3.26, "lower_mark_eV": -4.3, "upper_mark_eV": -2.2}, "U 6d": {"electrons_per_atom": 1.6, "centre_eV": -4.28, "lower_mark_eV": -6.7, "upper_mark_eV": -3.3}, "U 5f": {"electrons_per_atom": 2.6, "centre_eV": -1.94, "lower_mark_eV": -3.9, "upper_mark_eV": 0.0}, "O 2p": {"electrons_per_atom": 4.7, "centre_eV": -3.36, "lower_mark_eV": -4.8, "upper_mark_eV": -2.2}}, "shares_within_0.3_eV_of_the_valence_band_top_percent": {"U 5f": 99}, "shares_within_0.3_eV_of_the_conduction_band_bottom_percent": {"U 5f": 53, "Pa 5f": 42, "O 2p": 2, "U 6d": 1, "the rest": 2}, "shares_of_the_highest_filled_state_percent": {"U 5f": 100}, "shares_of_the_lowest_empty_state_percent": {"U 5f": 93, "O 2p": 1, "Pa 5f": 1, "the rest": 5}}, "structure": {"cell": {"a": 4.358, "c": 8.712}, "sites": [["Rb", "2g", 0, 0, 0.254], ["Pa", "1c", 0.5, 0.5, 0], ["U", "1d", 0.5, 0.5, 0.5], ["O", "2e", 0, 0.5, 0.5], ["O", "2f", 0, 0.5, 0], ["O", "2h", 0.5, 0.5, 0.2525]], "relaxed_in": "r²SCAN", "starting_structure": "a calculated one from the Alexandria database"}, "ground_state": {"method": "r²SCAN", "program": "our DFT code", "energy_above_hull_meV_per_atom": 1, "magnetic_order": "antiferromagnetic"}, "notes_on_the_results": {"notes": ["The highest energy at which Rb 4p holds most of the states is −10.39 eV, and the next band begins 4.55 eV above that."]}, "run_times": {"this_property": ["Our DFT code, r²SCAN single point with density of states (20 atoms, 5×5×5 k-mesh, 10×10×10 k-mesh for the density of states, spin-polarised): 65 s on 16 vCPUs (AMD EPYC)."]}}